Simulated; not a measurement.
{"formula": "KPuSnCl6", "space_group": "P4_2nm", "property": "relaxed structure and formation energy", "method": {"name": "r²SCAN+U (U = 1 eV on Pu)", "program": "dft", "known_error": "On 18 oxides and halides of Np and Pu in our tests, each left out of the fit of its elements' energies, it missed measured formation enthalpies by 0.04 eV per atom on average, but, partly against estimated enthalpies, it put some halides 0.05 to 0.27 too low."}, "notes": ["A learned potential took the relaxation's first steps, and DFT finished it. No distortion of lower symmetry was looked for, except any that an order of spins or orbitals brings, so the crystal may be unstable against one.", "The values with spin–orbit coupling rest on a further run, with no atom moved and the spins started along c. All the others leave it out.", "The hull is built from a list of measured and predicted phases of these elements, in the same method. Most of those were relaxed by a learned potential and then loosely by DFT, which in a few left the potential's cell as it was.", "The energies of the metals with a U, and of O₂, F₂ and Cl₂, each have a shift that is fitted to measured formation enthalpies.", "The density takes Pu's mass number as 244.", "A label such as Cl1 counts that element's sites, in the structure's order.", "The formation energy is relative to bcc K, Pu's fitted energy, grey Sn and Cl₂'s fitted energy.", "Our list of phases has no other structure of this formula, so none was compared.", "The moments on plutonium are the spins alone, without the orbital moment, which opposes the spin and is usually as large or larger. The real moments on plutonium, and their order, may be quite different, or they may vanish. With five 5f electrons plutonium's real moment is about 1 μB at most, and with six it is zero, so a larger spin here doesn't mean a larger real moment.", "Plutonium has no stable isotope, so this crystal is radioactive.", "The formation energy isn't corrected for spin–orbit coupling.", "In our tests on NpO₂ and PuO₂, the gap in r²SCAN+U was 0.9 to 1.4 eV too narrow (against the measured gaps in McCleskey et al., J. Appl. Phys. 113, 013515, 2013).", "With spin–orbit coupling a gap in r²SCAN+U is usually too narrow, so it needn't be nearer the real one than the gap without.", "r²SCAN+U can choose the wrong magnetic order, or give one to a crystal that really has none."], "caution": "Some of these results are doubtful; see the notes after them.", "structure": {"cell": {"a": 6.73, "c": 13.192}, "sites": [["K", "2a", 0, 0, 0], ["Pu", "2a", 0, 0, 0.3343], ["Sn", "2a", 0, 0, 0.6687], ["Cl", "4c", 0.1815, 0.1815, 0.4942], ["Cl", "4c", 0.2009, 0.2009, 0.1855], ["Cl", "4c", 0.21, 0.21, 0.8209]], "relaxed_in": "r²SCAN+U (U = 1 eV on Pu)", "before_relaxation": {"source": "a calculated one from the Alexandria database", "space_group": "P4_2nm", "cell": {"a": 6.786, "c": 13.234}, "sites": [["K", "2a", 0, 0, 0], ["Pu", "2a", 0, 0, 0.3342], ["Sn", "2a", 0, 0, 0.668], ["Cl", "4c", 0.1776, 0.1776, 0.4975], ["Cl", "4c", 0.2007, 0.2007, 0.1872], ["Cl", "4c", 0.2163, 0.2163, 0.8227]]}}, "values": {"formation_energy_eV_per_atom": -1.936, "energy_above_hull_meV_per_atom": 53, "band_gap_eV": 1.97, "gap_is_direct": true, "least_direct_gap_eV": 1.97, "density_g_per_cm3": 3.42, "volume_Å3_per_atom": 33.2, "magnetic_order": "ferromagnetic", "kind_of_order_is_decided_in_this_method": false, "net_moment_μB_per_formula_unit": 5.0, "band_gap_with_spin_orbit_eV": 1.81, "dimensions_of_bonding": 3, "is_polar": true, "nearest_neighbours_Å": {"Pu–Cl": 2.73, "Sn–Cl": 2.83, "K–Cl": 3.03}, "neighbours": {"K": "6 Cl (2 at 3.03, 2 at 3.09 and 2 at 3.11 Å) [KCl₆ octahedron, angles 76 to 102°]", "Pu": "6 Cl (2 at 2.73, 2 at 2.74 and 2 at 2.77 Å) [PuCl₆ octahedron, angles 79 to 96°]", "Sn": "6 Cl (2 at 2.83, 2 at 2.86 and 2 at 2.88 Å) [SnCl₆ octahedron, angles 74 to 98°]", "Cl1": "1 Pu at 2.73 Å, 1 Sn at 2.88 Å and 1 K at 3.03 Å", "Cl2": "1 Pu at 2.74 Å, 1 Sn at 2.86 Å and 1 K at 3.11 Å", "Cl3": "1 Pu at 2.77 Å, 1 Sn at 2.83 Å and 1 K at 3.09 Å"}, "lowest_mixture_of_other_formulas": [{"formula": "KSn2Cl5", "space_group": "I4/mcm", "share_of_atoms": 0.444, "formation_energy_eV_per_atom": -1.429, "structure_is_from": "the Materials Project"}, {"formula": "PuCl3", "space_group": "P6_3/m", "share_of_atoms": 0.333, "formation_energy_eV_per_atom": -2.461, "structure_is_from": "the Materials Project"}, {"formula": "K2PuCl5", "space_group": "Pnma", "share_of_atoms": 0.222, "formation_energy_eV_per_atom": -2.403, "structure_is_from": "the Materials Project"}], "energy_above_that_mixture_meV_per_atom": 53}, "notes_on_the_results": {"notes": ["The lowest orders that were compared lie within 1 meV per magnetic atom of each other, so in this method the crystal would order only below about 10 K, if at all, unless other pairs of spins couple more strongly.", "Through its 6 Cl, Pu shares an edge with 1 Sn, and corners with 4 Sn. Through its 6 Cl, Sn shares an edge with 1 Pu, and corners with 4 Pu. That count leaves out K.", "The magnetic order is undecided, since the lowest states are too close to rank with confidence.", "Occupations of the f shells' natural orbitals, out of 1 for each spin, with U = 1 eV on Pu: Pu, majority 1.00, 0.99 × 4, 0.07, 0.06 and minority 0.04 × 2, 0.03, 0.02 × 2, 0.01, 0.00. These 5f orbitals are found without spin–orbit coupling, which would mix them, so the real states are combinations of them.", "The electrons with a U may settle in several states, and this is the lowest that a search found in this cell.", "The band gap is direct, at a point near k = (0.43, 0, 0). Both edges of the gap belong to the majority spin. Here k is in the reciprocal axes of the conventional cell."]}, "run_times": {"relaxation_and_ground_state": ["The learned potential PET-OMat, first guess at the structure, which DFT may not use (18 atoms): 7 s on 4 vCPUs (AMD EPYC).", "r²SCAN+U single point, 10 runs (spin-polarised): from 44 s (18 atoms, 8 k-points, light settings) to 2.2 min (18 atoms, 16 k-points) on 4 vCPUs (Intel Xeon), summing to 16 min.", "r²SCAN+U single point, 6 runs (spin-polarised): from 32 s (36 atoms, 8 k-points, light settings) to 2.6 min (36 atoms, 32 k-points) on 16 vCPUs (Intel Xeon), summing to 7.5 min.", "r²SCAN+U search for the lowest filling of the orbitals, 2 runs (18 atoms, 8 k-points, spin-polarised, light settings): 70 s to 2.2 min each on 4 vCPUs (Intel Xeon).", "r²SCAN+U relaxation (18 atoms, 16 k-points, spin-polarised, 8 steps): 2.2 min on 16 vCPUs (Intel Xeon).", "r²SCAN+U single point with band energies, 4 runs (18 atoms, spin-polarised): from 60 s (18 k-points, bands at 18 k-points) to 2.3 min (64 k-points, bands at 7 k-points) on 16 vCPUs (Intel Xeon), summing to 7.2 min.", "r²SCAN+U+SOC single point with band energies, 2 runs (18 atoms, 18 k-points): 6.6 min (bands at 18 k-points) and 36 min (with a search for the band edges over many further k-points) on 16 vCPUs (Intel Xeon).", "Together these used 17 vCPU-hours."]}}